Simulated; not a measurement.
{"formula": "Cs2NpI2Br4", "space_group": "I4/mmm", "property": "refractive index and optical absorption", "method": {"name": "r²SCAN+rVV10 by independent particles, moved to HSE06's gap, without excitons, local fields, phonons or spin–orbit coupling", "program": "dft", "known_error": "We have no test on magnets, and in our tests on 54 other crystals with direct gaps over 1.2 eV, it missed the refractive index measured below the gap by 3% on average."}, "notes": ["In a magnet one shift for all transitions is crude, and those within an ion's own shell, which colour many such crystals, are missing. With Np, spin–orbit coupling could lower the edge by anything from almost nothing to about 1.2 eV, and no value from this spectrum is corrected for that. If p, d or f levels of Np and I form a band edge, spin–orbit coupling mixes them, which can brighten a weak or forbidden transition, though not one that parity forbids. r²SCAN+rVV10 misplaces the f levels of Np, so the transitions from or to them are unreliable.", "Spin–orbit coupling, which is left out, splits a partly filled f shell, and may change the gap and this spectrum markedly.", "The onsets share the error of HSE06's gap. We have no test on such magnets, and in our tests on four magnetic dioxides of actinides HSE06 missed the measured gap by 0.3 eV on average.", "Coordinates of k are in the reciprocal axes of the conventional cell.", "The remaining notes are on the crystal's structure and ground state.", "A partly filled 5f shell has several states in r²SCAN, and a calculation can end in one that is up to 0.1 eV per atom above the lowest, with another gap and another ranking of the magnetic orders.", "The ground state's moments on neptunium are the spins alone, without the orbital moments that spin–orbit coupling brings. The real moments on neptunium, and their order, may be quite different, or they may vanish.", "r²SCAN puts the filled 5f levels of neptunium too high and the empty ones too low, so the real gap may be much wider than r²SCAN's, as it was by 1.5 to 2 eV in our tests of three dioxides.", "r²SCAN+rVV10 can choose the wrong magnetic order, or give one to a crystal that really has none."], "caution": "The crystal's structure or ground state is in some doubt; see the notes after the results.", "structure": {"cell": {"a": 7.962, "c": 11.341}, "sites": [["Cs", "4d", 0, 0.5, 0.25], ["Np", "2a", 0, 0, 0], ["I", "4e", 0, 0, 0.2639], ["Br", "8h", 0.2445, 0.2445, 0]], "relaxed_in": "r²SCAN+rVV10", "starting_structure": "a calculated one from the Alexandria database"}, "values": {"refractive_index_at_long_wavelengths": 1.89, "electronic_permittivity": 3.58, "refractive_index_at_589_nm": 1.96, "refractive_index_at_589_nm_by_polarisation": {"across c": 1.93, "along c": 2.01}, "birefringence_at_long_wavelengths": 0.051, "birefringence_at_589_nm": 0.072, "abbe_number": null, "onset_of_direct_absorption_at_1_per_μm_eV": 2.91, "onset_above_band_gap_eV": 0.38, "onset_of_direct_absorption_at_10_per_μm_eV": 3.73, "direct_absorption_at_589_nm_per_μm": 0, "efficiency_of_an_ideal_solar_cell_0.5_μm_thick_by_direct_absorption_percent": 5.0}, "ground_state": {"method": "r²SCAN+rVV10", "program": "dft", "energy_above_hull_meV_per_atom": 6, "magnetic_order": "ferromagnetic", "kind_of_order_is_decided_in_this_method": false}, "notes_on_the_results": {"notes": ["Every transition is moved up by 1.19 eV, which makes the least direct gap 2.67 eV, as in HSE06. The band gap in HSE06 is 2.53 eV, and without phonons nothing is absorbed between the two.", "The transition across r²SCAN+rVV10's least direct gap, at the zone-boundary point k = (0.5, 0, 0.5), is forbidden or nearly so: its Kane energy 2|p|²/m is under 0.01 eV. The first transition at that point whose mean Kane energy is 1 eV or more lies 2.62 eV higher.", "The polarisations' onsets lie close together: their spread, from where one reaches 1 per μm to where all do, is 0.01 eV.", "Up to 10 eV, the mean ε₂, smoothed by 0.1 eV, has peaks of 0.94 at 3.7 eV, 2.6 at 5.5 eV, 2.4 at 7.3 eV and 4.8 at 8.6 eV.", "The mean index rises by 0.0642 from 656 to 486 nm, for an Abbe number of 14.9, which doesn't count, since the crystal absorbs at or near those wavelengths.", "Sunlight (AM1.5G) offers 5.8 mA/cm² above the band gap of 2.53 eV, of which a film 500 nm thick on a mirror, with no reflection at its front, absorbs 2.4 by direct transitions. With only the radiative loss of a perfect absorber with that gap, a film's efficiency would be 5.0%.", "The remaining notes are on the crystal's structure and ground state.", "The magnetic order is undecided, since the states that were compared may fill their orbitals differently."]}, "run_times": {"this_property": ["HSE06 single point with band energies, 2 runs (9 atoms, 3×3×3 k-mesh, bands at 4 k-points, spin-polarised): 2.4 to 3.2 min each on 16 vCPUs (Intel Xeon).", "PBEsol+U single point, 2 runs (9 atoms, 2×2×2 k-mesh, spin-polarised): 12 to 22 s each on 4 vCPUs (Intel Xeon).", "PBEsol+U search for the lowest filling of the orbitals (9 atoms, 2×2×2 k-mesh, spin-polarised, light settings): 2.1 min on 4 vCPUs (Intel Xeon).", "r²SCAN+rVV10 single point with independent-particle optics, 2 runs (9 atoms, 5×5×5 k-mesh, spin-polarised): 2.3 min (1 k-point for the optics, 29 empty bands) and 19 min (73 empty bands, k·p interpolation between the k-points) on 4 vCPUs (Intel Xeon).", "Together these used 3.1 vCPU-hours."]}}